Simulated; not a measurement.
{"formula": "K2Ir(IO3)6", "space_group": "R-3", "property": "Mössbauer parameters", "of": {"nucleus": "193Ir"}, "method": {"name": "r²SCAN", "program": "dft", "known_error": "These runs use the DFT code's usual PAW data, as the ground state did."}, "notes": ["The hyperfine field rests on the calculated magnetic order, leaves out its orbital and dipolar parts, which can be as large, and isn't given as a value. It has hardly been tested at this nucleus, and may be several times off.", "Spin–orbit coupling is left out, which can move the gradients at and beside Ir and I. In our tests it moved some heavy elements' by next to nothing, and Bi's in Bi₂Se₃ by over half.", "The gradients are those of the magnetic state, whose order, uneven filling of the orbitals or slight distortion can give a site a gradient or an asymmetry that the structure's symmetry forbids.", "The gradient at Ir depends on how its open d shell is filled, which spin–orbit coupling, left out here, can change. In our tests on four salts of Fe with nearly degenerate d orbitals, the splittings were mostly 1.6 to 3 times too large.", "The remaining notes are on the crystal's structure and ground state.", "The magnetic orders were compared without spin–orbit coupling, which is strong on Ir, and can change which is lowest.", "r²SCAN can choose the wrong magnetic order, or give one to a crystal that really has none."], "caution": "The crystal's structure or ground state is in some doubt; see the notes after the results.", "structure": {"cell": {"a": 11.248, "c": 11.377}, "sites": [["K", "6c", 0, 0, 0.3255], ["Ir", "3a", 0, 0, 0], ["I", "18f", 0.0177, 0.4093, 0.7748], ["O", "18f", 0.0556, 0.5728, 0.3608], ["O", "18f", 0.0677, 0.5404, 0.1187], ["O", "18f", 0.0912, 0.164, 0.1039]], "relaxed_in": "r²SCAN", "starting_structure": "a guess, made by putting other elements into another crystal's structure, and relaxing or resizing it with learned potentials"}, "values": {"sites": {"Ir": {"isomer_shift_mm_per_s": -1.11, "quadrupole_splitting_mm_per_s": 5.4, "Vzz_1e21_V_per_m2": 35.0, "asymmetry": 0, "Vzz_axis": "along c", "contact_hyperfine_field_T": null}}}, "ground_state": {"method": "r²SCAN", "program": "dft", "energy_above_hull_meV_per_atom": 0, "magnetic_order": "antiferromagnetic"}, "notes_on_the_results": {"notes": ["The parameters are for atoms at rest. Velocities are for the γ ray of 73 keV. The splitting has the sign of eQVzz, for the ground level's tabulated quadrupole moment Q of +751 mb (Stone, IAEA, INDC(NDS)-0833, 2021).", "At Ir the calculation gives a contact hyperfine field of size 36.7 T.", "By Löwdin's projections in the DFT code, Ir's d orbitals hold 6.93 electrons, and dxy + dx²−y² − (dxz + dyz)/2 − dz² is +0.49, with z along the axis of Vzz. These counts move charge from anions to cations, so they compare only between sites with like neighbours, and to about 0.03 electron. A positive imbalance makes Vzz more positive, but uneven p orbitals, which aren't counted, often outweigh it.", "The isomer shift is against Ir metal, from the density at the nucleus by a straight line that is fitted to the measured shifts of 7 sites. So few sites make the known error itself unsure, and five of them are complex ions, which we calculated in salts of our own choice.", "The remaining notes are on the crystal's structure and ground state.", "The spins lie 7.5 Å or more apart and hardly couple, so they would be paramagnetic at all but the lowest temperatures.", "Without a U, the gap in r²SCAN of a compound with moments on an open d shell can be several times too narrow.", "We don't give the band gap with spin–orbit coupling, which is in doubt."]}, "run_times": {"this_property": ["r²SCAN single point with electric field gradients (54 atoms, 4×4×4 k-mesh, spin-polarised): 2.0 min on 16 vCPUs (Intel Xeon).", "r²SCAN single point (54 atoms, 4×4×4 k-mesh, spin-polarised): 3.2 min on 16 vCPUs (Intel Xeon).", "Together these used 83 vCPU-minutes."]}}